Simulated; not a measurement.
{"compound": "W(C11H14)(CO)3", "formula": "C14H14O3W", "g_per_mol": 414.1, "ligands_with_charges_guessed_from_their_bond_lengths": {"C11H14": "CC1Cc2ccccc2C1C, bound by 6 C in the start", "CO": "[C-]#[O+], bound by 1 C in the start"}, "crystal": "This packing is hypothetical. The start is the measured structure of Cr(C11H14)(CO)3 (at 173 K, Malisa V. Troutman et al., 1999, doi:10.1021/ja990535w; COD 4116396), with its Cr replaced by W. A real crystal of the compound, if there is one, may pack or join in another way, which would probably make it less volatile. As it's used here, it's in P2_12_12_1 and is made of molecules, with 4 C14H14O3W in a primitive cell.", "method": "Plane-wave PAW DFT in VASP 6.6.1, at 520 eV, without spin–orbit coupling. rev-vdW-DF2 relaxed the crystal, with its cell and in its starting symmetry unless a mode at Γ proved clearly unstable, and the free molecule. r²SCAN-D4, r²SCAN+rVV10 and, in all but the dearest crystals, PBE0-D4 are single points on those structures. The compound is taken to stay this crystal and to evaporate whole: melting, other crystal forms, the loss of a ligand and decomposition weren't calculated, so a value doesn't show that it can be sublimed. Each molecule is in a cube that keeps it over 9 Å from its images, with a dipole correction. The crystal's k-mesh is 2×2×1 for its energies, in a primitive cell of 7.4×9.9×18.0 Å, and repeats over at least 10.5 Å for its relaxation. PBE0's exact exchange is cut off at 7 Å in both phases. No larger or smaller molecule was tried in the vapour. Its vibrations weren't calculated, so it has no vapour pressure, and the crystal's stability is untested.", "known_errors": ["In a check against measurements, rev-vdW-DF2 met our marks for enthalpies and temperatures, but missed our mark for changes between like compounds. They're mostly halides, carbonyls, cyclopentadienyls and β-diketonates, with no amide or alkoxide. Some vibrations, single points and gases' shapes were redone after its first scores.", "On 69 measured crystals the enthalpy's mean error was 13% in rev-vdW-DF2, 13% in r²SCAN-D4, 19% in r²SCAN+rVV10 and 11% in PBE0-D4, with biases of +8%, +3%, +17% and +3%. Part of that is the measurements', as two of one compound differ by 13% on average, in the 39 that have several. In rev-vdW-DF2 the change between 92 like pairs was off by 14 kJ/mol (81% of its mean size), with the right sign in 40 of the 53 changes of 10 kJ/mol or more.", "On 29, the kelvins at which a measured pressure is reached were off by 8%, 12%, 8% and 12%, in that order of methods, and the pressures by a mean 1.0, 1.6, 1.0 and 1.7 powers of ten. For the 16 metal-organics, hypothetical packings included, log10 of the calculated pressure over the measured one averaged +1.2, +1.9, +0.1 and +2.4, and 9 M(acac)3's entropies of sublimation were 12 to 20% too high, which r²SCAN+rVV10's high enthalpies offset.", "Hypothetical packings were off by 24% in 25 enthalpies and 15% in 6 temperatures, in rev-vdW-DF2. The worst temperature, ZrBr4's, was off by -44%.", "A second DFT program, our DFT code, repeated 44 early crystals' static energies on the same structures. It differed by a mean 1.5% in r²SCAN+rVV10, but was always lower in rev-vdW-DF2: by 4 to 7% for compounds with carbon, and by up to 18% for halides.", "In small crystals, 680 eV (six tested) or finer grids (five) moved the static energies by 0.6% at most. Another 3 Å on the least vacuum and the mesh's least repeat (eleven) moved them by up to 0.3%, or 2% in SbI3. A larger cell for the vibrations moved six crystals' entropies by up to 1.6%, and their lowest optical modes by up to 7%, but in 39 whose first cell had forces of over 0.04 eV/Å it moved the entropy by up to 6%, and in 17 of those a low mode by 10 to 58%. ", "For a random 30 early molecules of over 35 atoms, a longer search of the gas's shapes, from another seed, gained at most 0.6 kJ/mol (0.3% of the static energy). "], "spin": {"net_unpaired_electrons": "0", "about": "No other spin of the crystal's own molecule was calculated."}, "sublimation": [{"change": "W(C11H14)(CO)3, crystal → W(C11H14)(CO)3, gas", "static_energy_kJ_per_mol": {"rev-vdW-DF2": 121.5, "r²SCAN-D4": 115.6, "r²SCAN+rVV10": 130.3, "PBE0-D4": 113.8, "range": "16.5 kJ/mol, 14% of their mean size"}, "enthalpy_at_298_K_kJ_per_mol_guessed_as_2RT_less": {"rev-vdW-DF2": 116.6, "r²SCAN-D4": 110.6, "r²SCAN+rVV10": 125.3, "PBE0-D4": 108.9, "range": "16.4 kJ/mol, 14% of their mean size"}}], "parts_of_the_first_static_energy_kJ_per_mol": {"parting_the_rigid_molecules_in_rev-vdW-DF2": 125.6, "their_relaxing_in_the_gas_in_rev-vdW-DF2": -4.1, "the_D4_term_of_r²SCAN-D4": 59.5, "the_D4_term_of_PBE0-D4": 98.6}, "in_rev-vdW-DF2": {"mean_bonds_Å": {"relaxed_crystal": {"W–C": 2.24}, "gas": {"W–C": 2.229}}, "crystal": {"density_g_per_cm3": 2.079, "short_contacts_between_molecules_Å": {"C···H": 2.64, "O···H": 2.39, "C···C": 3.42, "W···O": 4.18}, "space_group": "P2_12_12_1", "hall_symbol": "P 2ac 2ab", "cell_Å_and_degrees": [7.422, 9.882, 18.038, 90.0, 90.0, 90.0], "fractional_sites": "W 0.2530 0.4865 0.0240; O 0.6563 0.4699 0.9724; O 0.1948 0.7601 0.9393; O 0.1419 0.3315 0.8793; C 0.5037 0.4787 0.9901; C 0.2202 0.6561 0.9696; C 0.1852 0.3918 0.9331; C 0.3167 0.9162 0.2015; C 0.9780 0.7539 0.2168; C 0.3950 0.6634 0.1856; C 0.2920 0.7881 0.1557; C 0.0939 0.7382 0.1468; C 0.2187 0.3140 0.1148; C 0.0444 0.3586 0.0923; C 0.3449 0.4092 0.1427; C 0.9909 0.4958 0.1010; C 0.2929 0.5463 0.1529; C 0.1183 0.5894 0.1300; H 0.4592 0.9476 0.2014; H 0.2746 0.9013 0.2597; H 0.2373 0.0005 0.1785; H 0.9565 0.8616 0.2300; H 0.8449 0.7068 0.2088; H 0.0422 0.7057 0.2653; H 0.5386 0.6642 0.1707; H 0.3858 0.6581 0.2468; H 0.3429 0.8077 0.0991; H 0.0273 0.7912 0.1006; H 0.2582 0.2088 0.1068; H 0.9508 0.2864 0.0675; H 0.4805 0.3754 0.1568; H 0.8583 0.5294 0.0826"}, "gas": {"W(C11H14)(CO)3": {"search": "The learned potential OrbMol-v2 relaxed 32 shaken starts, with any groups turned, and no other isomer tried. DFT relaxed the shape that it has in the crystal's start, and the potential's lowest. The second ended lower, by 0.4 kJ/mol. One ring was then turned halfway to its next atom and it was relaxed again, which gained under 0.3 kJ/mol, if anything.", "ligand_atoms_at_bonding_distance": "W has 9 C", "dipole_D": 7.24, "structure_Å": "W -0.303 -0.559 -0.303; O -2.991 0.976 0.232; O -0.618 -1.960 2.493; O -1.885 -2.932 -1.634; C -2.015 0.355 0.034; C -0.535 -1.454 1.438; C -1.314 -2.048 -1.118; C 0.767 3.840 2.448; C 3.144 2.168 1.668; C 0.350 2.841 0.107; C 0.575 2.579 1.616; C 1.740 1.542 1.664; C 0.993 -0.213 -2.226; C 1.786 -0.985 -1.318; C 0.481 1.054 -1.848; C 2.026 -0.504 -0.006; C 0.748 1.538 -0.532; C 1.529 0.776 0.378; H -0.129 4.477 2.392; H 1.623 4.436 2.096; H 0.935 3.597 3.509; H 3.282 2.852 0.815; H 3.324 2.733 2.594; H 3.915 1.385 1.594; H -0.684 3.142 -0.125; H 1.016 3.647 -0.257; H -0.322 2.047 1.981; H 1.639 0.887 2.546; H 0.774 -0.610 -3.217; H 2.160 -1.962 -1.621; H -0.130 1.631 -2.542; H 2.594 -1.112 0.702"}}}, "run_times": ["r²SCAN single point on a molecule, to choose its spin, in VASP (32 atoms): 49 s on 16 vCPUs (Intel Xeon).", "rev-vdW-DF2 relaxation of a crystal and its cell in VASP (128 atoms): 2,560 s on 16 vCPUs (AMD EPYC).", "single points on a crystal, up to r²SCAN+rVV10, in VASP (128 atoms): 413 s on 16 vCPUs (AMD EPYC).", "single points on a crystal, up to PBE0, in VASP (128 atoms): 2,254 s on 16 vCPUs (AMD EPYC).", "rev-vdW-DF2 single point on a molecule in its crystal's shape, in VASP (32 atoms): 146 s on 16 vCPUs (AMD EPYC).", "a search of a molecule's shapes, with the learned potential OrbMol-v2 (32 atoms): 133 s on 8 vCPUs (AMD EPYC).", "rev-vdW-DF2 relaxation of a molecule in VASP, 3 runs (32 atoms): 1,134 to 3,367 s each on 16 vCPUs (AMD EPYC, Intel Xeon).", "single points on a molecule, up to r²SCAN+rVV10, in VASP (32 atoms): 429 s on 16 vCPUs (AMD EPYC).", "single points on a molecule, up to PBE0, in VASP (32 atoms): 294 s on 16 vCPUs (AMD EPYC)."]}